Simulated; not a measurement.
{"formula": "Na4CuO3", "space_group": "Cc", "property": "effective masses", "method": {"name": "r²SCAN without spin–orbit coupling or phonons, as the bare bands' conductivity masses, averaged over each edge's carriers at 300 K", "program": "The DFT code and BoltzTraP2 26.3.1"}, "notes": ["A carrier's mass is the harmonic mean over directions.", "The distance to the next band is the least at one k-point, among the states within 0.1 eV of the edge.", "A density-of-states mass is that of one band with both spins which would hold as many carriers.", "The moments are held in their order, which a real crystal may have lost at 300 K. Another order, even of nearly the same energy, can halve or double a heavy mass.", "Coordinates of k are in the reciprocal axes of the conventional cell.", "The remaining notes are on the crystal's structure and ground state.", "r²SCAN binds monovalent Cu in oxides too weakly against divalent Cu and the metal, by about 0.1 eV for each Cu atom in our test against measurement. So it makes Cu₂O unstable against CuO and Cu, though the real one is stable.", "r²SCAN can choose the wrong magnetic order, or give one to a crystal that really has none."], "caution": "Some of these results are doubtful; see the notes after them.", "values": {"electron_mass_mₑ": 6.6, "electron_masses_by_direction_mₑ": {"at 4° from the normal to the bc plane": 5.1, "along b": 5.7, "at 4° from c": 12}, "electron_density_of_states_mass_mₑ": 4.6, "effective_density_of_conduction_states_at_300_K_per_cm3": 2.5e+20, "conduction_bottom_at": "near k = (0, 0.28, 0)", "distance_to_the_next_conduction_band_of_its_spin_eV": 0.0, "distance_to_the_conduction_bottom_of_the_other_spin_eV": 0.53, "hole_mass_mₑ": 5.9, "hole_masses_by_direction_mₑ": {"at 7° from a": 2.6, "along b": 10, "at 7° from the normal to the ab plane": 39}, "hole_density_of_states_mass_mₑ": 7.0, "effective_density_of_valence_states_at_300_K_per_cm3": 4.7e+20, "valence_top_at": "near k = (0.14, 0.03, −0.43)", "distance_to_the_next_valence_band_of_its_spin_eV": 0.0, "distance_to_the_valence_top_of_the_other_spin_eV": 0.12}, "structure": {"cell": {"a": 11.06, "b": 5.675, "c": 8.034, "beta": 114.13}, "sites": [["Na", "4a", 0, 0.1549, 0], ["Na", "4a", 0.099, 0.2833, 0.7224], ["Na", "4a", 0.1756, 0.1697, 0.404], ["Na", "4a", 0.4032, 0.1501, 0.8128], ["Cu", "4a", 0.271, 0.3581, 0.1224], ["O", "4a", 0.103, 0.4914, 0.9815], ["O", "4a", 0.2203, 0.0532, 0.1615], ["O", "4a", 0.4358, 0.4945, 0.2089]], "relaxed_in": "r²SCAN", "starting_structure": "a calculated one from the Materials Project"}, "ground_state": {"method": "r²SCAN", "program": "dft", "energy_above_hull_meV_per_atom": 37, "magnetic_order": "ferromagnetic", "kind_of_order_is_decided_in_this_method": false}, "notes_on_the_results": {"notes": ["HSE06 puts the conduction bottom at Γ, so the electrons' masses may differ from these.", "The gap of these bands, 1.06 eV, is well under HSE06's, 2.80, but HSE06 can overstate the gaps of such compounds, so either may be the nearer.", "The remaining notes are on the crystal's structure and ground state.", "The magnetic order is undecided, since the lowest states are too close to rank with confidence.", "Without a U, the gap in r²SCAN of a compound with moments on an open d shell can be several times too narrow."], "on_the_method": {"known_error": "We have no test on magnets or on bands as narrow as its electrons' and holes', whose masses depend strongly on the functional, and whose real carriers often hop as small polarons."}}, "run_times": {"this_property": ["r²SCAN single point with band energies, 6 runs (16 atoms, 200 k-points, spin-polarised): from 20 s (bands at 2 k-points) to 1.8 min (bands at 320 k-points) on 16 vCPUs (Intel Xeon), summing to 6.9 min.", "BoltzTraP2, band interpolation and Boltzmann transport (16 atoms, 9 bands, 552 irreducible k-points): 9 s on 4 vCPUs (Intel Xeon).", "Together these used 1.8 vCPU-hours."]}}